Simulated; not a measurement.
{"formula": "TlNiAtO6", "space_group": "P312", "property": "electric field gradients and quadrupole couplings", "method": {"name": "r²SCAN+U (U = 2.4 eV on Ni)", "program": "our DFT code", "known_error": "In our tests on 74 crystals, none a known magnet or with a U, 83 quadrupole couplings lay typically 10% from the measured ones, but small ones can be far off, and in four salts with nearly degenerate d orbitals Fe's Mössbauer splittings were mostly 1.6 to 3 times too large."}, "notes": ["The gradients are for atoms at rest. Vzz is the tensor's principal value of largest size. A coupling is the size of eQVzz/h, for the isotope's tabulated quadrupole moment Q (Stone, IAEA, INDC(NDS)-0833, 2021).", "Spin–orbit coupling is left out, which can move the gradients at and beside Tl and At. In our tests it moved some heavy elements' by next to nothing, and Bi's in Bi₂Se₃ by over half.", "The gradient at Ni is less sure than the known error says. In our repeats of gradients over 0.3 × 10²¹ V/m² that passed our other checks, our DFT code's and VASP's sizes differed by over a quarter at 17 of 48 sites of Ni and 12 of 44 of Ir, against 4% of all others.", "We haven't compared a gradient at Tl and At with measurement, so the known error doesn't cover it.", "The gradients are those of the magnetic state, whose order, uneven filling of the orbitals or slight distortion can give a site a gradient or an asymmetry that the structure's symmetry forbids. Where it makes a site's atoms differ, the largest is given. An NQR line leaves out the hyperfine field of that order, which would split it.", "The remaining notes are on the crystal's structure and ground state.", "Nearly all the compounds of At from which the hull is built are copies of like elements' compounds, so a missing competing phase is likelier than usual.", "Spin–orbit coupling, left out unless a result names it, is strong in At. In our r²SCAN tests it raised four astatides' formation energies by 0.2 eV per At atom, lowered KAtF₄'s by as much, and narrowed the astatides' gaps by up to 0.9 eV.", "r²SCAN+U can choose the wrong magnetic order, or give one to a crystal that really has none."], "caution": "Some of these results are doubtful; see the notes after them.", "structure": {"cell": {"a": 5.27, "c": 4.775}, "sites": [["Tl", "1a", 0, 0, 0], ["Ni", "1d", "1/3", "2/3", 0.5], ["At", "1f", "2/3", "1/3", 0.5], ["O", "6l", 0.36, 0.003, 0.7309]], "relaxed_in": "r²SCAN+U (U = 2.4 eV on Ni)", "starting_structure": "a guess, made by putting other elements into another crystal's structure, with its cell estimated from like compounds, by learned potentials and a fit to DFT's volumes"}, "values": {"sites": {"Tl": {"Vzz_1e21_V_per_m2": -2.68, "asymmetry": 0.0}, "Ni": {"Vzz_1e21_V_per_m2": 0.28, "asymmetry": 0.0, "isotope": "61Ni", "quadrupole_coupling_size_MHz": 1.08, "highest_NQR_line_MHz": 0.542}, "At": {"Vzz_1e21_V_per_m2": 4.26, "asymmetry": 0.0}, "O": {"Vzz_1e21_V_per_m2": 14.1, "asymmetry": 0.81, "Vzz_axis": "towards a neighbouring At", "isotope": "17O", "quadrupole_coupling_size_MHz": 8.74, "highest_NQR_line_MHz": 2.38}}}, "ground_state": {"method": "r²SCAN+U", "program": "our DFT code", "energy_above_hull_meV_per_atom": 90, "magnetic_order": "ferromagnetic", "kind_of_order_is_decided_in_this_method": false}, "notes_on_the_results": {"notes": ["By Löwdin's projections, O's p orbital along the axis of Vzz holds 1.41 electrons, and the two across it 1.79 each on average. These counts move charge from anions to cations, so they compare only between sites with like neighbours, and to about 0.03 electron. In our tests such counts followed large changes of a gradient, but not always those of about 10%.", "At Tl, Ni and At, a coarser mesh of k-points may change the gradient by up to a quarter, or by 0.04 × 10²¹ V/m² where it is small.", "Where the asymmetry is near 1, Vzz's sign and axis say little.", "The remaining notes are on the crystal's structure and ground state.", "The magnetic order is undecided, since the lowest states are too close to rank with confidence.", "The electrons with a U may settle in several states, and this is the lowest that a search found in this cell.", "The crystal comes out as a metal with its U, which suits insulators: a U favours moments, and an order of charges or orbitals that would open a gap can be missed."]}, "run_times": {"this_property": ["Our DFT code, r²SCAN+U single point with electric field gradients, 2 runs (9 atoms, spin-polarised): 72 s (1,872 k-points) and 2.3 min (4,116 k-points) on 16 vCPUs (Intel Xeon).", "Our DFT code, r²SCAN+U single point (9 atoms, 1,200 k-points, spin-polarised): 62 s on 16 vCPUs (Intel Xeon).", "Together these used 72 vCPU-minutes."]}}